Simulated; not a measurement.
{"formula": "ZrPd4As2", "space_group": "P4_2/mnm", "property": "relaxed structure and formation energy", "method": {"name": "r²SCAN", "program": "dft", "known_error": "On compounds other than oxides and halides in our tests, it missed measured formation enthalpies by 0.06 eV per atom and volumes by 1.6% on average. Its competing phases and elements may have used any of our builds. Put on one zero, their energies agreed within 0.13 meV per atom in nine of ten, but about one magnetic run in fifty ended in another state."}, "notes": ["A learned potential took the relaxation's first steps, and DFT finished it. No distortion of lower symmetry was looked for, except any that an order of spins or orbitals brings, so the crystal may be unstable against one.", "The hull is built from a list of measured and predicted phases of these elements, in the same method. Most of those were relaxed by a learned potential and then loosely by DFT, which in a few left the potential's cell as it was.", "In our tests the cohesive energies of 22 transition metals missed by 0.4 eV per atom on average, and a compound carries its elements' errors in proportion.", "The states at the Fermi level are averaged over about 0.1 eV.", "Our list of phases has no other structure of this formula, so none was compared."], "structure": {"cell": {"a": 7.55, "c": 4.061}, "sites": [["Zr", "2a", 0, 0, 0], ["Pd", "8i", 0.1736, 0.5742, 0], ["As", "4f", 0.2657, 0.2657, 0]], "relaxed_in": "r²SCAN", "before_relaxation": {"source": "a guess, made by putting other elements into another crystal's structure, and relaxing or resizing it with learned potentials", "space_group": "P4_2/mnm", "cell": {"a": 7.657, "c": 3.954}, "sites": [["Zr", "2a", 0, 0, 0], ["Pd", "8i", 0.1834, 0.5661, 0], ["As", "4f", 0.2629, 0.2629, 0]]}}, "values": {"formation_energy_eV_per_atom": -0.555, "energy_above_hull_meV_per_atom": 112, "cohesive_energy_eV_per_atom": 4.53, "band_gap_eV": 0.0, "states_at_fermi_level_per_eV_per_atom": 0.76, "unenhanced_sommerfeld_coefficient_mJ_per_K2_per_mol_of_atoms": 1.79, "density_g_per_cm3": 9.57, "volume_Å3_per_atom": 16.53, "magnetic_order": "none", "dimensions_of_bonding": 3, "is_polar": false, "nearest_neighbours_Å": {"Pd–As": 2.43, "Zr–As": 2.84}, "neighbours": {"Zr": "6 As (2 at 2.84 and 4 at 3.22 Å, the nearest two 180° apart) and 12 Pd (8 at 3.24 and 4 at 3.47 Å) [ZrAs₆ octahedron, uneven bonds, angles 78 to 102°]", "Pd": "3 As (1 at 2.43 and 2 at 2.53 Å), 6 Pd (1 at 2.69, 1 at 2.85 and 4 at 2.86 Å) and 3 Zr (2 at 3.24 and 1 at 3.47 Å)", "As": "6 Pd (2 at 2.43 and 4 at 2.53 Å) and 3 Zr (1 at 2.84 and 2 at 3.22 Å)"}, "lowest_mixture_of_other_formulas": [{"formula": "Zr3Pd4As4", "space_group": "Pm", "share_of_atoms": 0.407, "formation_energy_eV_per_atom": -0.934, "structure_is_from": "OQMD"}, {"formula": "Pd5As2", "space_group": "P6_3", "share_of_atoms": 0.37, "formation_energy_eV_per_atom": -0.376, "structure_is_by_analogy": true}, {"formula": "ZrPd5As", "space_group": "P4/mmm", "share_of_atoms": 0.222, "formation_energy_eV_per_atom": -0.662, "structure_is_from": "Alexandria"}], "energy_above_that_mixture_meV_per_atom": 112}, "notes_on_the_results": {"notes": ["Through its 6 As, Zr shares edges with 2 Zr and 12 Pd, and corners with 8 Zr (Zr–As–Zr 141°) and 12 Pd. Through its 3 As, Pd shares edges with 3 Zr and 1 Pd, and corners with 3 Zr and 13 Pd (Pd–As–Pd 70 to 148°).", "The formation energy is relative to ω-Zr (lower in r²SCAN than its usual form), fcc Pd (ferromagnetic in r²SCAN, unlike the real metal; the moments lower that metal by about 10 meV per Pd atom) and black As (not its usual form).", "The relaxed crystal is itself among the listed phases, one built by analogy with a form of ZrNi₄As₂.", "No lower state came from starting with parallel or opposed spins. The first, coarse run had moments, which died in the relaxation."]}, "run_times": {"relaxation_and_ground_state": ["The learned potential PET-MAD, first guess at the structure, which DFT may not use (14 atoms): 6 s on 4 vCPUs (AMD EPYC).", "r²SCAN single point, 7 runs (14 atoms): from 16 s (160 k-points, light settings) to 35 s (160 k-points, spin-polarised, light settings) on 4 vCPUs (Intel Xeon), summing to 2.9 min.", "r²SCAN single point, 3 runs (spin-polarised, light settings): from 9 s (14 atoms, 160 k-points) to 59 s (28 atoms, 96 k-points) on 16 vCPUs (Intel Xeon), summing to 92 s.", "r²SCAN relaxation, 2 runs (14 atoms, 160 k-points, spin-polarised, 6 steps): 26 to 46 s each on 16 vCPUs (Intel Xeon).", "r²SCAN single point with band energies (14 atoms, 192 k-points, bands at 118 k-points): 14 s on 16 vCPUs (Intel Xeon).", "Together these used 59 vCPU-minutes."]}}